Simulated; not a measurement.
{"material": "amorphous Zr₀.₉Ga₀.₁O₁.₉₅ on Si", "family": "amorphous insulators on silicon, germanium and other cubic channels", "design": {"channel": "Si", "host": "Zr", "guest": "Ga", "share": 0.1, "nitrogen": 0}, "what": "one periodic stack of amorphous Zr₀.₉Ga₀.₁O₁.₉₅ and Si(001), with two interfaces", "formula": "Ga4Zr34O90Si88", "method": "A stack is periodic, with two abrupt interfaces on Si(001), and has no native oxide, interlayer, hydrogen or fixed charge. The insulator has just enough extra anions to take the electrons of the faces' cut bonds. The insulator was melted and quenched between the faces by the learned potential PET-MAD, with every mass set to 25 u, under restraints that keep the channel whole, its back bonds free of anions, the anions apart and the film unpolarised. Then r²SCAN relaxed it for up to about eight steps at one k-point, with the channel's inner planes held, and lined up the two sides by the potentials at their atoms. The insulator's edges are medians over 6 cells of the glass alone, which PET-MAD quenched and r²SCAN relaxed. They are from PBE0 with 1/ε∞ of exact exchange, in one snapshot of PET-MAD's zero-point and 300 K vibrations. The channel's edges are HSE06's at r²SCAN's lattice, with the valence edge raised as spin–orbit coupling raises r²SCAN's. The code is our DFT code, but for the channel's lattice and spin–orbit shift and the glass's ε∞, which are VASP's.", "check_against_measurements": {"summary": "This method failed its check, against internal photoemission from one group on 12 channels and photoemission from seven groups on silicon. Between channels, a change in the insulator's conduction edge over the channel's valence edge was 0.68 eV off (root mean square), where 0.5 was allowed and predicting no change gives 0.70. A change of insulator was 0.69 eV off for electrons, against 0.64, and 0.87 for holes, against 0.92. Without silica, both were about twice as far off as predicting no change. Against internal photoemission, the conduction edges of insulators other than silica lay 0.5 eV too low on silicon, on average, and 0.5 eV too high on germanium. Barriers for holes were 0.7 eV too high on average, and Al₂O₃'s and HfO₂'s on silicon 0.9 to 2.3 eV too high. Nine of the alloy channels weren't compared, SiGe among them. The channel's gap, which the barrier for electrons subtracts, is unchecked, as are the density, the permittivity and the bonds.", "properties": {}}, "caveats": ["The potential feels no long-range field, and it sets where the ions near the interface end up, and so the interface's dipole. Melting eight pairs again in r²SCAN moved their mean barriers by up to 0.7 eV, and the standard errors leave that out.", "A stack has a gap if r²SCAN gives it over 0.3 eV at its one k-point. The others are averaged in, and the mean is unsound if they are the majority.", "By our own rule, a cell is partly crystallised if its cations' strongest Bragg peak is over half a perfect crystal's. Glassy ones have 0.15 to 0.4 of it, and some lie between.", "The hybrid's gaps of these glasses can miss those of real films by about 2 eV either way. Silica's is 9.9 eV against a measured 8.9 (Afanas'ev and Stesmans, 2000)."], "why_null": "On silicon, melts by this potential put the conduction edges of Al₂O₃, AlN and ZrO₂ 0.9 to 1.7 eV below those from internal photoemission, so such melts' barriers are left null where the cations are mostly Al or mostly Zr.", "against_photoemission": "This very pair wasn't compared. In the check's ZrO₂ on Si, the insulator's conduction edge over the channel's valence edge is 0.57 eV below the median of 3 series of measurements (whose values span 1.0 eV), and the barrier for holes is 0.30 eV above the median of 3 series of measurements (whose values span 0.6 eV). This design may miss by another amount.", "this_stack": {"electron_barrier_ev": null, "hole_barrier_ev": null, "r2scan_gap_at_one_k_point_ev": 0.799}, "mean_of_all_stacks": {"electron_barrier_ev": null, "hole_barrier_ev": null, "percent_with_a_gap": 100.0}, "partly_crystallised": false, "strongest_bragg_peak_of_the_cations": 0.299, "mean_atom_of_the_channel_faces": {"bonds_to_insulator_anions": 2.0, "bonds_to_insulator_cations": 0.0, "bonds_along_the_face": 0.0, "share_with_under_four_bonds": 0.0}, "largest_force_left_ev_angstrom": 0.074, "quench_ps": 13.8, "structure_from_learned_potential": {"lattice_angstrom": [[10.88, 0.0, 0.0], [0.0, 10.88, 0.0], [0.0, 0.0, 31.196]], "sites_fractional": [["Si", 0.9873, 0.9887, 0.4338], ["Si", 0.2632, 0.2598, 0.4345], ["Si", 0.9974, 0.463, 0.4456], ["Si", 0.2677, 0.7663, 0.4343], ["Si", 0.4743, 0.9708, 0.4363], ["Si", 0.7861, 0.2606, 0.4386], ["Si", 0.4523, 0.4865, 0.4429], ["Si", 0.7686, 0.7818, 0.4367], ["Si", 0.1231, 0.3719, 0.3921], ["Si", 0.3747, 0.1185, 0.3932], ["Si", 0.1244, 0.8726, 0.3921], ["Si", 0.3741, 0.626, 0.3909], ["Si", 0.6256, 0.3799, 0.4032], ["Si", 0.8838, 0.1313, 0.3891], ["Si", 0.6246, 0.8759, 0.3904], ["Si", 0.883, 0.6204, 0.4021], ["Si", 0.0046, 0.2529, 0.3464], ["Si", 0.2478, 0.9995, 0.3487], ["Si", 0.9971, 0.7442, 0.3512], ["Si", 0.2478, 0.5, 0.3488], ["Si", 0.5049, 0.2527, 0.3528], ["Si", 0.751, 0.0037, 0.3483], ["Si", 0.5013, 0.7481, 0.3479], ["Si", 0.7492, 0.5021, 0.3547], ["Si", 0.125, 0.125, 0.3052], ["Si", 0.375, 0.375, 0.3052], ["Si", 0.125, 0.625, 0.3052], ["Si", 0.375, 0.875, 0.3052], ["Si", 0.625, 0.125, 0.3052], ["Si", 0.875, 0.375, 0.3052], ["Si", 0.625, 0.625, 0.3052], ["Si", 0.875, 0.875, 0.3052], ["Si", 0.0, 0.0, 0.2616], ["Si", 0.25, 0.25, 0.2616], ["Si", 0.0, 0.5, 0.2616], ["Si", 0.25, 0.75, 0.2616], ["Si", 0.5, 0.0, 0.2616], ["Si", 0.75, 0.25, 0.2616], ["Si", 0.5, 0.5, 0.2616], ["Si", 0.75, 0.75, 0.2616], ["Si", 0.125, 0.375, 0.218], ["Si", 0.375, 0.125, 0.218], ["Si", 0.125, 0.875, 0.218], ["Si", 0.375, 0.625, 0.218], ["Si", 0.625, 0.375, 0.218], ["Si", 0.875, 0.125, 0.218], ["Si", 0.625, 0.875, 0.218], ["Si", 0.875, 0.625, 0.218], ["Si", 0.0, 0.25, 0.1744], ["Si", 0.25, 0.0, 0.1744], ["Si", 0.0, 0.75, 0.1744], ["Si", 0.25, 0.5, 0.1744], ["Si", 0.5, 0.25, 0.1744], ["Si", 0.75, 0.0, 0.1744], ["Si", 0.5, 0.75, 0.1744], ["Si", 0.75, 0.5, 0.1744], ["Si", 0.125, 0.125, 0.1308], ["Si", 0.375, 0.375, 0.1308], ["Si", 0.125, 0.625, 0.1308], ["Si", 0.375, 0.875, 0.1308], ["Si", 0.625, 0.125, 0.1308], ["Si", 0.875, 0.375, 0.1308], ["Si", 0.625, 0.625, 0.1308], ["Si", 0.875, 0.875, 0.1308], ["Si", 0.005, 0.9945, 0.0863], ["Si", 0.2488, 0.2534, 0.0851], ["Si", 0.9992, 0.5001, 0.0846], ["Si", 0.249, 0.7521, 0.0865], ["Si", 0.4981, 0.9991, 0.0883], ["Si", 0.7514, 0.253, 0.0861], ["Si", 0.5022, 0.4942, 0.0868], ["Si", 0.7519, 0.7516, 0.0876], ["Si", 0.1218, 0.3745, 0.0383], ["Si", 0.3791, 0.1242, 0.0439], ["Si", 0.1301, 0.8744, 0.0388], ["Si", 0.3725, 0.6194, 0.0462], ["Si", 0.6281, 0.3767, 0.0396], ["Si", 0.8807, 0.124, 0.0454], ["Si", 0.6222, 0.8742, 0.0457], ["Si", 0.8792, 0.6368, 0.0417], ["Si", 0.0196, 0.2168, 0.9966], ["Si", 0.2425, 0.0211, 0.9975], ["Si", 0.0217, 0.7363, 0.992], ["Si", 0.2311, 0.5263, 0.9986], ["Si", 0.5253, 0.2198, 0.9996], ["Si", 0.7359, 0.016, 0.0058], ["Si", 0.5154, 0.7254, 0.0052], ["Si", 0.7347, 0.5326, 0.0001], ["Zr", 0.4687, 0.1746, 0.7959], ["O", 0.8872, 0.3622, 0.457], ["Zr", 0.9555, 0.1792, 0.8866], ["O", 0.4469, 0.268, 0.7191], ["O", 0.4711, 0.3291, 0.6321], ["O", 0.2127, 0.5491, 0.8209], ["Zr", 0.0824, 0.5092, 0.6792], ["Zr", 0.7411, 0.3357, 0.8222], ["O", 0.428, 0.0555, 0.6575], ["O", 0.4662, 0.2441, 0.9525], ["O", 0.5485, 0.4798, 0.9153], ["O", 0.0024, 0.6164, 0.6308], ["O", 0.4955, 0.0138, 0.7566], ["O", 0.324, 0.3877, 0.8712], ["O", 0.4455, 0.8402, 0.7027], ["Zr", 0.5187, 0.6616, 0.9099], ["O", 0.9811, 0.979, 0.7842], ["O", 0.119, 0.6502, 0.7395], ["Zr", 0.2402, 0.555, 0.5166], ["O", 0.7915, 0.0747, 0.8762], ["O", 0.9851, 0.7783, 0.943], ["Zr", 0.4757, 0.3266, 0.8956], ["O", 0.67, 0.1748, 0.6811], ["O", 0.2679, 0.4029, 0.6718], ["O", 0.7928, 0.9494, 0.9635], ["O", 0.8921, 0.5745, 0.6983], ["O", 0.926, 0.8547, 0.6987], ["Zr", 0.1459, 0.107, 0.5243], ["Zr", 0.5813, 0.8433, 0.7607], ["Zr", 0.1356, 0.0713, 0.8172], ["O", 0.7549, 0.0008, 0.5534], ["Ga", 0.5076, 0.1959, 0.6679], ["O", 0.9661, 0.2277, 0.9485], ["O", 0.2689, 0.9525, 0.8435], ["O", 0.3704, 0.3612, 0.4411], ["Zr", 0.4582, 0.4551, 0.685], ["O", 0.2537, 0.184, 0.5998], ["O", 0.6244, 0.6308, 0.9864], ["Zr", 0.711, 0.9838, 0.4935], ["O", 0.2141, 0.2235, 0.4823], ["O", 0.206, 0.6852, 0.5616], ["O", 0.6364, 0.6636, 0.7845], ["O", 0.0915, 0.4145, 0.7389], ["Zr", 0.8814, 0.9896, 0.5974], ["Zr", 0.7625, 0.7034, 0.833], ["O", 0.8845, 0.6869, 0.7761], ["O", 0.8565, 0.8586, 0.8541], ["O", 0.6836, 0.7342, 0.8953], ["O", 0.8639, 0.2265, 0.7235], ["O", 0.0398, 0.029, 0.4809], ["O", 0.7391, 0.5207, 0.8493], ["O", 0.3315, 0.3178, 0.7895], ["O", 0.2937, 0.989, 0.9499], ["O", 0.0838, 0.4862, 0.4871], ["Zr", 0.3172, 0.7018, 0.7178], ["O", 0.9445, 0.6384, 0.8587], ["O", 0.1227, 0.6254, 0.9856], ["O", 0.0365, 0.9989, 0.8742], ["O", 0.1045, 0.7756, 0.8136], ["Zr", 0.3457, 0.9898, 0.5994], ["O", 0.2115, 0.6987, 0.4748], ["O", 0.0974, 0.192, 0.7658], ["Ga", 0.9648, 0.2897, 0.767], ["O", 0.658, 0.1652, 0.801], ["Zr", 0.8585, 0.7235, 0.6532], ["Zr", 0.7242, 0.9247, 0.9058], ["O", 0.541, 0.3594, 0.8297], ["O", 0.4525, 0.6307, 0.6675], ["O", 0.7047, 0.6861, 0.6231], ["Zr", 0.0424, 0.5715, 0.7947], ["O", 0.8626, 0.9065, 0.4476], ["O", 0.6388, 0.1239, 0.9921], ["O", 0.5652, 0.9924, 0.9163], ["O", 0.9579, 0.8282, 0.6046], ["O", 0.4509, 0.7576, 0.9597], ["O", 0.4365, 0.1468, 0.8588], ["O", 0.2903, 0.4922, 0.952], ["O", 0.8861, 0.1955, 0.8147], ["O", 0.7438, 0.9313, 0.6456], ["O", 0.2079, 0.8723, 0.7276], ["O", 0.4149, 0.54, 0.4898], ["O", 0.2671, 0.4374, 0.5665], ["Zr", 0.8055, 0.0321, 0.6953], ["O", 0.2109, 0.6527, 0.6644], ["Zr", 0.2983, 0.7636, 0.8355], ["O", 0.7157, 0.4083, 0.7623], ["O", 0.0494, 0.4447, 0.9002], ["Zr", 0.3936, 0.4796, 0.8091], ["Zr", 0.2093, 0.5195, 0.8943], ["O", 0.2083, 0.9144, 0.6283], ["Zr", 0.2354, 0.2806, 0.7342], ["O", 0.1904, 0.7078, 0.8897], ["Ga", 0.7232, 0.3133, 0.7117], ["Zr", 0.5646, 0.7749, 0.6477], ["Zr", 0.0323, 0.8271, 0.7503], ["Zr", 0.8, 0.0221, 0.8108], ["O", 0.7031, 0.7935, 0.4832], ["O", 0.4716, 0.8584, 0.6023], ["O", 0.9275, 0.4261, 0.8016], ["O", 0.2113, 0.1398, 0.6896], ["Zr", 0.3385, 0.0035, 0.7162], ["O", 0.6468, 0.4551, 0.6897], ["O", 0.9406, 0.0785, 0.6533], ["O", 0.741, 0.961, 0.7493], ["O", 0.295, 0.1007, 0.7707], ["O", 0.8071, 0.501, 0.9561], ["O", 0.2748, 0.9962, 0.5402], ["O", 0.4112, 0.6068, 0.8576], ["Ga", 0.3099, 0.3456, 0.6104], ["Zr", 0.0289, 0.8112, 0.88], ["O", 0.3697, 0.8697, 0.4484], ["O", 0.393, 0.756, 0.7788], ["Zr", 0.0957, 0.1755, 0.6384], ["O", 0.1346, 0.1226, 0.9911], ["O", 0.7552, 0.1563, 0.4744], ["Zr", 0.136, 0.7442, 0.6125], ["O", 0.1116, 0.2108, 0.8549], ["O", 0.4325, 0.8194, 0.8776], ["O", 0.6546, 0.8824, 0.8197], ["O", 0.5356, 0.0132, 0.4817], ["O", 0.6774, 0.7414, 0.7068], ["Zr", 0.872, 0.4917, 0.8975], ["O", 0.046, 0.3429, 0.6493], ["Zr", 0.3941, 0.9905, 0.8965], ["O", 0.0229, 0.1045, 0.5763], ["O", 0.3837, 0.5282, 0.7423], ["O", 0.8201, 0.3203, 0.8827], ["Zr", 0.7431, 0.5857, 0.7367]]}, "structure_after_r2scan": {"lattice_angstrom": [[10.88, 0.0, 0.0], [0.0, 10.88, 0.0], [0.0, 0.0, 31.196]], "sites_fractional": [["Si", 0.9855, 0.9892, 0.4323], ["Si", 0.2632, 0.2601, 0.4329], ["Si", 0.9978, 0.4639, 0.4434], ["Si", 0.2689, 0.7669, 0.4336], ["Si", 0.4747, 0.9716, 0.4345], ["Si", 0.787, 0.2626, 0.4373], ["Si", 0.4535, 0.4851, 0.4415], ["Si", 0.7673, 0.7822, 0.4358], ["Si", 0.1234, 0.3721, 0.3912], ["Si", 0.3746, 0.1188, 0.3923], ["Si", 0.1241, 0.8724, 0.3921], ["Si", 0.3742, 0.625, 0.3908], ["Si", 0.626, 0.38, 0.4029], ["Si", 0.8834, 0.133, 0.3885], ["Si", 0.6251, 0.875, 0.3896], ["Si", 0.8835, 0.6211, 0.4022], ["Si", 0.0049, 0.253, 0.3457], ["Si", 0.2475, 0.9991, 0.3483], ["Si", 0.997, 0.7446, 0.3508], ["Si", 0.2483, 0.5002, 0.3483], ["Si", 0.5049, 0.2532, 0.3522], ["Si", 0.7513, 0.0038, 0.3479], ["Si", 0.5003, 0.7477, 0.3475], ["Si", 0.7501, 0.5019, 0.3542], ["Si", 0.125, 0.125, 0.3052], ["Si", 0.375, 0.375, 0.3052], ["Si", 0.125, 0.625, 0.3052], ["Si", 0.375, 0.875, 0.3052], ["Si", 0.625, 0.125, 0.3052], ["Si", 0.875, 0.375, 0.3052], ["Si", 0.625, 0.625, 0.3052], ["Si", 0.875, 0.875, 0.3052], ["Si", 0.0, 0.0, 0.2616], ["Si", 0.25, 0.25, 0.2616], ["Si", 0.0, 0.5, 0.2616], ["Si", 0.25, 0.75, 0.2616], ["Si", 0.5, 0.0, 0.2616], ["Si", 0.75, 0.25, 0.2616], ["Si", 0.5, 0.5, 0.2616], ["Si", 0.75, 0.75, 0.2616], ["Si", 0.125, 0.375, 0.218], ["Si", 0.375, 0.125, 0.218], ["Si", 0.125, 0.875, 0.218], ["Si", 0.375, 0.625, 0.218], ["Si", 0.625, 0.375, 0.218], ["Si", 0.875, 0.125, 0.218], ["Si", 0.625, 0.875, 0.218], ["Si", 0.875, 0.625, 0.218], ["Si", 0.0, 0.25, 0.1744], ["Si", 0.25, 0.0, 0.1744], ["Si", 0.0, 0.75, 0.1744], ["Si", 0.25, 0.5, 0.1744], ["Si", 0.5, 0.25, 0.1744], ["Si", 0.75, 0.0, 0.1744], ["Si", 0.5, 0.75, 0.1744], ["Si", 0.75, 0.5, 0.1744], ["Si", 0.125, 0.125, 0.1308], ["Si", 0.375, 0.375, 0.1308], ["Si", 0.125, 0.625, 0.1308], ["Si", 0.375, 0.875, 0.1308], ["Si", 0.625, 0.125, 0.1308], ["Si", 0.875, 0.375, 0.1308], ["Si", 0.625, 0.625, 0.1308], ["Si", 0.875, 0.875, 0.1308], ["Si", 0.0036, 0.9949, 0.0865], ["Si", 0.2482, 0.2532, 0.0855], ["Si", 0.9987, 0.5003, 0.0849], ["Si", 0.2475, 0.753, 0.0868], ["Si", 0.4975, 0.9993, 0.0884], ["Si", 0.7502, 0.2535, 0.0863], ["Si", 0.5013, 0.4948, 0.0872], ["Si", 0.7512, 0.7521, 0.0875], ["Si", 0.1207, 0.3739, 0.0384], ["Si", 0.3762, 0.123, 0.0442], ["Si", 0.1267, 0.8733, 0.0387], ["Si", 0.3708, 0.6202, 0.0469], ["Si", 0.6247, 0.3758, 0.0396], ["Si", 0.879, 0.1243, 0.0456], ["Si", 0.6213, 0.8749, 0.0454], ["Si", 0.8765, 0.6346, 0.0416], ["Si", 0.0175, 0.2168, 0.9976], ["Si", 0.2375, 0.0215, 0.9985], ["Si", 0.0199, 0.7321, 0.993], ["Si", 0.2306, 0.526, 0.9997], ["Si", 0.5222, 0.2181, 0.0003], ["Si", 0.7336, 0.0182, 0.006], ["Si", 0.5124, 0.7266, 0.0061], ["Si", 0.7295, 0.532, 0.0008], ["Zr", 0.4583, 0.1725, 0.7965], ["O", 0.8884, 0.3635, 0.456], ["Zr", 0.9452, 0.1771, 0.889], ["O", 0.4381, 0.263, 0.7202], ["O", 0.469, 0.3259, 0.6338], ["O", 0.2056, 0.5499, 0.823], ["Zr", 0.0687, 0.5058, 0.6764], ["Zr", 0.7316, 0.3344, 0.8232], ["O", 0.42, 0.0524, 0.6587], ["O", 0.4589, 0.2415, 0.9532], ["O", 0.5466, 0.4761, 0.9141], ["O", 0.9914, 0.6185, 0.6288], ["O", 0.4844, 0.0097, 0.7571], ["O", 0.3162, 0.3884, 0.872], ["O", 0.4339, 0.8347, 0.7032], ["Zr", 0.5129, 0.658, 0.9121], ["O", 0.9724, 0.9788, 0.7843], ["O", 0.1135, 0.6484, 0.7438], ["Zr", 0.2416, 0.556, 0.5144], ["O", 0.7829, 0.0733, 0.8761], ["O", 0.9782, 0.7747, 0.9439], ["Zr", 0.4671, 0.3241, 0.8971], ["O", 0.6644, 0.1712, 0.6822], ["O", 0.2617, 0.3986, 0.6701], ["O", 0.7919, 0.9522, 0.9633], ["O", 0.8849, 0.5806, 0.6968], ["O", 0.9219, 0.8573, 0.6994], ["Zr", 0.1435, 0.1066, 0.5222], ["Zr", 0.5743, 0.8428, 0.7597], ["Zr", 0.1273, 0.0705, 0.8193], ["O", 0.754, 0.0046, 0.5521], ["Ga", 0.5021, 0.1913, 0.669], ["O", 0.957, 0.2296, 0.9497], ["O", 0.2629, 0.9533, 0.8452], ["O", 0.3702, 0.3604, 0.4415], ["Zr", 0.4477, 0.4484, 0.687], ["O", 0.2542, 0.1831, 0.6006], ["O", 0.6192, 0.6304, 0.9854], ["Zr", 0.7093, 0.9871, 0.4915], ["O", 0.213, 0.2215, 0.4806], ["O", 0.2042, 0.6817, 0.5623], ["O", 0.6297, 0.661, 0.783], ["O", 0.0768, 0.4029, 0.7334], ["Zr", 0.878, 0.995, 0.596], ["Zr", 0.7516, 0.7029, 0.8328], ["O", 0.8761, 0.6857, 0.7763], ["O", 0.8471, 0.8577, 0.854], ["O", 0.6753, 0.7318, 0.8949], ["O", 0.8614, 0.2213, 0.7232], ["O", 0.0376, 0.0264, 0.4802], ["O", 0.7342, 0.5192, 0.8482], ["O", 0.3228, 0.3153, 0.7902], ["O", 0.2904, 0.9855, 0.9511], ["O", 0.0861, 0.4878, 0.4849], ["Zr", 0.3034, 0.6965, 0.7195], ["O", 0.9352, 0.6401, 0.859], ["O", 0.1223, 0.6227, 0.9833], ["O", 0.0261, 0.9972, 0.8749], ["O", 0.0964, 0.7796, 0.8157], ["Zr", 0.3406, 0.9875, 0.5989], ["O", 0.2134, 0.7033, 0.4755], ["O", 0.0915, 0.1955, 0.77], ["Ga", 0.9571, 0.2911, 0.7676], ["O", 0.6475, 0.164, 0.8012], ["Zr", 0.8509, 0.732, 0.6516], ["Zr", 0.72, 0.9225, 0.907], ["O", 0.5329, 0.3592, 0.8294], ["O", 0.4394, 0.6229, 0.6679], ["O", 0.6973, 0.6866, 0.6235], ["Zr", 0.0334, 0.5766, 0.8], ["O", 0.8604, 0.9079, 0.4461], ["O", 0.6371, 0.1248, 0.9904], ["O", 0.5617, 0.9918, 0.9163], ["O", 0.9544, 0.8327, 0.6036], ["O", 0.4461, 0.7585, 0.9604], ["O", 0.4292, 0.1465, 0.8596], ["O", 0.2942, 0.4917, 0.9531], ["O", 0.8747, 0.1952, 0.8138], ["O", 0.7494, 0.9333, 0.6449], ["O", 0.1983, 0.8693, 0.7281], ["O", 0.4156, 0.5409, 0.4884], ["O", 0.2715, 0.4355, 0.5648], ["Zr", 0.8087, 0.0318, 0.6954], ["O", 0.1968, 0.6502, 0.6658], ["Zr", 0.2931, 0.7641, 0.8372], ["O", 0.73, 0.405, 0.7625], ["O", 0.0432, 0.4508, 0.9016], ["Zr", 0.3827, 0.4777, 0.811], ["Zr", 0.2054, 0.5214, 0.8975], ["O", 0.2061, 0.9103, 0.6287], ["Zr", 0.2255, 0.2776, 0.7349], ["O", 0.1832, 0.7086, 0.8906], ["Ga", 0.7195, 0.308, 0.7127], ["Zr", 0.5503, 0.7637, 0.6483], ["Zr", 0.0252, 0.8243, 0.7517], ["Zr", 0.7906, 0.0212, 0.8105], ["O", 0.7014, 0.7965, 0.4824], ["O", 0.4674, 0.8569, 0.6035], ["O", 0.9334, 0.4246, 0.8049], ["O", 0.1994, 0.139, 0.6903], ["Zr", 0.328, 0.0003, 0.7163], ["O", 0.6371, 0.4507, 0.6932], ["O", 0.9386, 0.0851, 0.6521], ["O", 0.7317, 0.9622, 0.7486], ["O", 0.2853, 0.098, 0.7707], ["O", 0.8003, 0.4997, 0.9562], ["O", 0.2712, 0.9955, 0.5403], ["O", 0.4034, 0.6059, 0.8596], ["Ga", 0.3111, 0.3453, 0.6092], ["Zr", 0.0206, 0.8106, 0.8816], ["O", 0.3717, 0.87, 0.4474], ["O", 0.3829, 0.7497, 0.7799], ["Zr", 0.0919, 0.1812, 0.6363], ["O", 0.1316, 0.1234, 0.9881], ["O", 0.7557, 0.1599, 0.4738], ["Zr", 0.129, 0.7422, 0.6118], ["O", 0.1015, 0.2086, 0.8575], ["O", 0.4273, 0.8186, 0.8785], ["O", 0.646, 0.8791, 0.8185], ["O", 0.535, 0.0194, 0.4796], ["O", 0.6693, 0.7426, 0.7058], ["Zr", 0.8648, 0.4913, 0.8983], ["O", 0.0374, 0.3493, 0.6428], ["Zr", 0.3897, 0.9896, 0.8982], ["O", 0.0233, 0.1081, 0.5756], ["O", 0.3689, 0.5215, 0.7432], ["O", 0.8134, 0.3197, 0.8827], ["Zr", 0.7373, 0.5855, 0.7353]]}, "definitions": "The barrier for holes is the channel's valence edge less the insulator's, and that for electrons is the insulator's conduction edge less the channel's. By our own rule, the glass's valence edge passes over one filled level for every 20 anions, which in oxides usually puts it 0.2 to 0.7 eV under the highest, and with nitrogen can put it further. Its conduction edge passes over up to as many empty levels that are spread over fewer than ten atoms.", "run_times": ["r²SCAN and HSE06 on the channel's crystal in our DFT code (8 atoms): 26 s on 16 vCPUs (Intel Xeon).", "melt, quench and vibrations of the glass with PET-MAD, 6 runs (103 atoms): 2,707 to 3,228 s each on 4 vCPUs (AMD EPYC).", "r²SCAN relaxation of the glass in our DFT code, 6 runs (103 atoms): 132 to 308 s each on 16 vCPUs (AMD EPYC).", "levels of the glass in our DFT code, once with HSE06 and twice with dielectric-dependent PBE0, 6 runs (103 atoms): 269 to 403 s each on 16 vCPUs (AMD EPYC, Intel Xeon).", "melt and quench of the insulator on the channel with PET-MAD, 10 runs (216 atoms): 821 to 1,651 s each on 16 vCPUs (AMD EPYC).", "r²SCAN relaxation of the stack in our DFT code, 10 runs (216 atoms): 132 to 381 s each on 16 vCPUs (AMD EPYC, Intel Xeon)."]}